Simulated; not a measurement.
{"formula": "Ti2Co", "space_group": "Fd-3m", "property": "orbital make-up of the electronic states", "method": {"name": "r²SCAN, with Löwdin's projections of the states", "program": "our DFT code", "known_error": "In our tests on 61 crystals, our DFT code and VASP agreed within 0.05 eV on a centre and 1 point on a share nine times in ten, but another choice of orbitals often changes a share by 10 to 60% of itself, and typically moves a centre by 0.1 eV, or by 0.3 for an early metal's d and 0.7 for a metal's p."}, "notes": ["Our DFT code projects the states on free atoms' orbitals, made orthogonal by Löwdin's method, and our own script averages over energy, so counts and shares are approximate.", "A shell's centre is the mean energy of the middle 80% of its filled states, over all its element's atoms, and its marks are the means around their 10% and 90% points. Its count includes its share of the bonds, so a formally empty shell has one too.", "Energies are from the Fermi level, and states are counted down to −12 eV, or −17 for Ti 3d. A shell may have gaps between its marks, so its centre is a mean and needn't be a level. Weight in a distant band can pull a mark far out, and the centre too.", "Densities of states are of both spins, and are converged to about 5%, except beside narrow peaks and in dips. Those at the Fermi level are averaged over about 0.1 eV, so beside a steep edge they take in its tail.", "The rest of the states lies in shells that aren't named, such as most elements' outer s, or in no orbital, as between the atoms. Most metals' empty p shells aren't projected on, so their neighbours' counts and shares take in part of that weight.", "The remaining notes are on the crystal's structure and ground state.", "r²SCAN puts the magnetic metals Cr, Fe and Co too low in energy beside many of their compounds, so one that has been made can seem unstable, most of all where that element is among its competing phases."], "caution": "The crystal's structure or ground state is in some doubt; see the notes after the results.", "values": {"filled_shells": {"Ti 3d": {"electrons_per_atom": 2.9, "centre_eV": -1.75, "lower_mark_eV": -3.5, "upper_mark_eV": -0.3}, "Co 3d": {"electrons_per_atom": 7.9, "centre_eV": -2.16, "lower_mark_eV": -3.3, "upper_mark_eV": -0.9}}, "states_at_the_fermi_level_per_eV_per_atom": 0.93, "mean_states_per_eV_per_atom_in_ranges_from_the_fermi_level": {"−1.5 to 0 eV": 1.1, "−0.3 to 0 eV": 1.09, "0 to 0.3 eV": 0.87, "0 to 1.5 eV": 1.34}, "shares_at_the_fermi_level_percent": {"Ti 3d": 67, "Co 3d": 15, "the rest": 18}, "states_at_the_fermi_level_per_eV_per_atom_of_its_element": {"Ti 3d": 0.94, "Co 3d": 0.41}}, "structure": {"origin_choice": 2, "cell": {"a": 11.191}, "sites": [["Ti", "16c", 0, 0, 0], ["Ti", "48f", 0.4381, 0.125, 0.125], ["Co", "32e", 0.215, 0.215, 0.215]], "relaxed_in": "r²SCAN", "starting_structure": "a calculated one from the Materials Project"}, "ground_state": {"method": "r²SCAN", "program": "our DFT code", "energy_above_hull_meV_per_atom": 65, "magnetic_order": "antiferromagnetic"}, "notes_on_the_results": {"notes": ["Within 1.5 eV of the Fermi level the density of states, per eV and atom and averaged over about 0.1 eV, is highest (2.01) at +0.75 eV. It stays above half of that from +0.23 to +1.43 eV. Within 1.5 eV of the Fermi level it is lowest (0.42) at −0.55 eV.", "The remaining notes are on the crystal's structure and ground state.", "Another structure of this formula, one built by analogy with a form of Ti₂Rh, in space group I4/mmm, lies 51 meV per atom below the crystal.", "DFT often gives a metal weak moments that the real one lacks, so this one's may not be real."]}, "run_times": {"this_property": ["Our DFT code, r²SCAN single point with density of states (24 atoms, 6×6×6 k-mesh, 10×10×10 k-mesh for the density of states, spin-polarised): 4.5 min on 16 vCPUs (AMD EPYC)."]}}